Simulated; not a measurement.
{"formula": "V12WSn3", "space_group": "Pmmm", "property": "relaxed structure and formation energy", "method": {"name": "r²SCAN", "program": "dft", "known_error": "On magnetic metals in our tests, it missed measured formation enthalpies by 0.08 eV per atom and volumes by 2% on average. Its competing phases and elements may have used any of our builds. Put on one zero, their energies agreed within 0.13 meV per atom in nine of ten, but about one magnetic run in fifty ended in another state."}, "notes": ["A learned potential took the relaxation's first steps, and DFT finished it. No distortion of lower symmetry was looked for, except any that an order of spins or orbitals brings, so the crystal may be unstable against one.", "The values with spin–orbit coupling rest on a further run, with no atom moved and the spins started along c. All the others leave it out.", "The hull is built from a list of measured and predicted phases of these elements, in the same method. Most of those were relaxed by a learned potential and then loosely by DFT, which in a few left the potential's cell as it was.", "In our tests the cohesive energies of 22 transition metals missed by 0.4 eV per atom on average, and a compound carries its elements' errors in proportion.", "The states at the Fermi level are averaged over about 0.1 eV.", "A label such as V1 counts that element's sites, in the structure's order.", "The formation energy is relative to bcc V, bcc W and grey Sn.", "Our list of phases has no other structure of this formula, so none was compared.", "r²SCAN puts grey tin, the reference for Sn, about 0.1 eV per atom too far below white tin, the metal (against the real difference in Mehl et al., arXiv:2010.07168). So a metal's formation energy can be about 0.1 eV too high for each Sn atom, as our fit to measured intermetallics also finds, with a wide scatter. That changes its energy above the hull only where elemental Sn is a competing phase."], "caution": "Some of these results are doubtful; see the notes after them.", "structure": {"cell": {"a": 4.915, "b": 4.926, "c": 9.818}, "sites": [["V", "2i", 0.26, 0, 0], ["V", "2j", 0.2505, 0, 0.5], ["V", "2r", 0, 0.5, 0.1178], ["V", "2r", 0, 0.5, 0.3726], ["V", "4v", 0.5, 0.2594, 0.241], ["W", "1f", 0.5, 0.5, 0], ["Sn", "1h", 0.5, 0.5, 0.5], ["Sn", "2q", 0, 0, 0.2488]], "relaxed_in": "r²SCAN", "before_relaxation": {"source": "a calculated one from the Alexandria database", "space_group": "Pmmm", "cell": {"a": 4.929, "b": 4.946, "c": 9.866}, "sites": [["V", "2i", 0.26, 0, 0], ["V", "2j", 0.2497, 0, 0.5], ["V", "2r", 0, 0.5, 0.1181], ["V", "2r", 0, 0.5, 0.3727], ["V", "4v", 0.5, 0.259, 0.2417], ["W", "1f", 0.5, 0.5, 0], ["Sn", "1h", 0.5, 0.5, 0.5], ["Sn", "2q", 0, 0, 0.2494]]}}, "values": {"formation_energy_eV_per_atom": -0.09, "energy_above_hull_meV_per_atom": 32, "cohesive_energy_eV_per_atom": 4.7, "band_gap_eV": 0.0, "states_at_fermi_level_per_eV_per_atom": 1.04, "unenhanced_sommerfeld_coefficient_mJ_per_K2_per_mol_of_atoms": 2.45, "density_g_per_cm3": 8.04, "volume_Å3_per_atom": 14.86, "magnetic_order": "antiferromagnetic", "kind_of_order_is_decided_in_this_method": true, "net_moment_μB_per_formula_unit": 0.0, "formation_energy_with_spin_orbit_eV_per_atom": -0.089, "band_gap_with_spin_orbit_eV": 0.0, "states_at_fermi_level_with_spin_orbit_per_eV_per_atom": 1.04, "dimensions_of_bonding": 3, "is_polar": false, "nearest_neighbours_Å": {"V–V": 2.31, "V–W": 2.65, "V–Sn": 2.75}, "neighbours": {"V1 and V3": "10 V (2 at 2.31 to 2.56 and 8 at 2.94 to 3.01 Å), 2 W at 2.72 to 2.73 Å and 2 Sn at 2.76 to 2.78 Å", "V2 and V4": "10 V (2 at 2.45 to 2.50 and 8 at 3.02 to 3.10 Å) and 4 Sn at 2.75 to 2.76 Å", "V5": "10 V (2 at 2.37 to 2.56 and 8 at 2.94 to 3.10 Å), 1 W at 2.65 Å and 3 Sn (2 at 2.77 and 1 at 2.81 Å)", "W": "12 V (4 at 2.65, 4 at 2.72 and 4 at 2.73 Å) [distorted icosahedron]", "Sn1 and Sn2": "12 V at 2.75 to 2.81 Å [icosahedron]"}, "lowest_mixture_of_other_formulas": [{"formula": "V3Sn", "space_group": "Pm-3n", "share_of_atoms": 0.75, "formation_energy_eV_per_atom": -0.147, "structure_is_from": "the Materials Project"}, {"formula": "V2W", "space_group": "P-3m1", "share_of_atoms": 0.161, "formation_energy_eV_per_atom": -0.06, "structure_is_from": "Alexandria"}, {"formula": "V9W", "space_group": "P2_1/m", "share_of_atoms": 0.089, "formation_energy_eV_per_atom": -0.027, "structure_is_by_analogy": true}], "energy_above_that_mixture_meV_per_atom": 32}, "notes_on_the_results": {"notes": ["The relaxed crystal is itself among the listed phases, one from Alexandria.", "DFT often gives a metal weak moments that the real one lacks, so this one's may not be real.", "In its magnetic order, a distortion strains the crystal by up to 0.3% and shifts atoms by up to 0.02 Å, which is averaged out in the structure that is given."]}, "run_times": {"relaxation_and_ground_state": ["The learned potential PET-OMat, first guess at the structure, which DFT may not use (16 atoms): 11 s on 4 vCPUs (AMD EPYC).", "r²SCAN single point, 3 runs (16 atoms): from 21 s (180 k-points, light settings) to 38 s (48 k-points, spin-polarised) on 4 vCPUs (AMD EPYC), summing to 95 s.", "r²SCAN single point, 14 runs (16 atoms): from 9 s (180 k-points, light settings) to 2.7 min (392 k-points, spin-polarised) on 16 vCPUs (AMD EPYC), summing to 7.7 min.", "r²SCAN relaxation, 3 runs (16 atoms): from 16 s (180 k-points, 5 steps) to 4.7 min (392 k-points, spin-polarised, 10 steps) on 16 vCPUs (AMD EPYC), summing to 5.3 min.", "r²SCAN single point with band energies (16 atoms, 392 k-points, bands at 289 k-points, spin-polarised): 2.7 min on 16 vCPUs (AMD EPYC).", "r²SCAN single point with density of states (16 atoms, 72 k-points, 576-point k-mesh for the density of states, spin-polarised): 49 s on 16 vCPUs (AMD EPYC).", "r²SCAN+SOC single point with density of states (16 atoms, 72 k-points, 576-point k-mesh for the density of states): 3.1 min on 16 vCPUs (AMD EPYC).", "Together these used 5.3 vCPU-hours."]}}